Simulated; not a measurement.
{"formula": "ScAl2", "space_group": "Cmmm", "property": "optical response and colour of a metal", "method": {"name": "r²SCAN", "program": "dft", "known_error": "In our tests on 21 metals, its reflectance near 633 nm missed the measured one by 4 percentage points in the median, but by 19 to 28 in copper, TiN and AuAl₂, and in an earlier test by 38 in VN."}, "notes": ["The spectrum is that of independent particles, without local fields or spin–orbit coupling. The free electrons' damping isn't calculated, but taken as 0.1 eV. The transitions between bands are smeared by 0.1 eV, and their lifetimes, which would smooth peaks and dips, are left out.", "A reflectance is a flat surface's at normal incidence, and the colour is that of its mirror reflection in daylight. They and ε are means over polarisations. The film is free-standing and has that mean ε, and the sunlight is AM1.5G. The sphere is far smaller than the wavelength, and a value for a range is a mean over photon energy.", "The lowest plasmon is taken as the first energy at which ε₁ rises through zero with an ε₂ under 2, or under 5 if that zero is sharp. The strongest peak of energy loss can lie far higher. Over 8 eV ε₁ often grazes zero, so the plasmon can be many eV wide, and another zero could have counted. Its energy hasn't been tested against measurement."], "values": {"unscreened_plasma_energy_of_free_electrons_eV": 4.19, "least_unscreened_plasma_energy_over_polarisations_eV": 3.4, "polarisation_of_plasmon_and_onset": "along a", "lowest_plasmon_eV": 15.08, "interband_onset_eV": null, "reflectance_percent": {"450 nm": 55, "550 nm": 56, "633 nm": 61, "650 nm": 61}, "permittivity_at_633_nm": {"ε1": -5.7, "ε2": 23}, "interband_ε2": {"0.5 eV": 56, "0.75 eV": 44, "1 eV": 43, "1.25 eV": 31, "1.5 eV": 30, "2 eV": 22, "3 eV": 15, "5 eV": 11}, "plasmonic_quality_−ε1/ε2_at_633_nm": 0.24, "colour_CIELAB": {"L*": 80, "a*": 3, "b*": 2, "C*": 3}, "sunlight_absorbed_by_an_opaque_piece_percent": 39, "daylight_through_a_10_nm_film_percent": 22, "width_of_hyperbolic_range_eV": 0.0, "absorption_of_a_small_sphere_in_water_um2_per_um3": {"400 to 700 nm": 14, "700 to 1350 nm": 4.5}, "mean_interband_ε2_from_800_to_2500_nm": 40}, "structure": {"cell": {"a": 4.129, "b": 12.606, "c": 4.157}, "sites": [["Sc", "4i", 0, 0.3438, 0], ["Al", "2a", 0, 0, 0], ["Al", "2c", 0.5, 0, 0.5], ["Al", "4j", 0, 0.1705, 0.5]], "relaxed_in": "r²SCAN", "starting_structure": "a calculated one from the Alexandria database"}, "ground_state": {"method": "r²SCAN", "program": "dft", "energy_above_hull_meV_per_atom": 69, "magnetic_order": "none"}, "notes_on_the_results": {"notes": ["The free electrons' plasma energy is 4.19 eV (5.0 along a, 3.4 along b and 4.0 along c). The plasmon is given for light polarised along a, where the crystal conducts best. That polarisation's ε₁ first rises through zero at 0.89 eV, but with an ε₂ of 23 that is too damped to count as a plasmon. The lowest zero that is sharp, or has little loss, is the plasmon at 15.08 eV.", "For light polarised along a, the ε₂ of the transitions between bands is already over 1 at 0.3 eV, the lowest energy that is looked at, so no onset is given. A clear window, in which it stays under 1 just above the plasmon, is looked for only where the plasmon lies under 5 eV.", "At 633 nm, depending on the polarisation, it reflects 62% along a, 62% along b and 58% along c, a contrast of 4 points.", "The absorption of a small sphere of it in water has no strong, clear peak between 0.5 and 5 eV, but rises to 47 μm² per μm³ by 5 eV. The sphere's plasmon needs ε₁ near −3.5 and a small ε₂.", "From 0.58 eV to 1.52 eV, ε₁ is negative for one polarisation and positive for another, and that is the widest of several such stretches. But to count as hyperbolic it has to be larger in size than ε₂ in both, and no such range is 0.05 eV wide. Within that stretch it comes nearest at 1.20 eV, where ε is 9.9 + 31i along a, −15 + 41i along b and −7.5 + 29i along c.", "The remaining notes are on the crystal's structure and ground state.", "The crystal lies 69 meV per atom above another structure of this formula, one from the Materials Project in space group Fd-3m."]}, "run_times": {"this_property": ["r²SCAN single point with independent-particle optics (6 atoms, 576 k-points, 61 bands, k·p interpolation between the k-points): 83 s on 4 vCPUs (Intel Xeon)."]}}